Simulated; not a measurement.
{"formula": "Cu2SiS3", "space_group": "Cc", "property": "core-level shift in X-ray photoemission", "of": {"line": "Si 2p", "reference": "silicon, in space group 227"}, "method": {"name": "r²SCAN without spin–orbit coupling, with a core electron taken out of one atom in a supercell of 60 atoms, and the valence electrons relaxed (ΔSCF). Our own script subtracts the reference crystal's result", "program": "VASP 6.6.1, with our DFT code and pydefect 0.10.1 for a charged supercell's images", "known_error": "In our tests on 31 lines of mostly covalent crystals with a gap and no oxygen or halogen, it missed the measured shifts by 0.3 eV on average, usually too high, and by about 0.9 in diamond, AlN and ZnS, while in ionic oxides most shifts were about 1 eV too high."}, "notes": ["The hole leaves the supercell charged. The screening part includes a correction of +0.26 eV for its periodic images, with the electrons' permittivity of 7.7 to 8.1 that our DFT code gives in r²SCAN.", "Counted from the valence band's top, as the known error's measurements of such crystals are too, a shift tells as much of that top as of the atom's charge. Counted from the Fermi level, as most spectra are, the line would lie higher by up to that top's real distance from the conduction band. The top is r²SCAN's, whose error differs between kinds of state, so a small shift between two crystals with unlike tops may be the functional's.", "The reference is counted from its valence band's top, so the shift is higher than it would be from its Fermi level, by up to its gap. The reference's hole is corrected for its periodic images, and that is subtracted with it.", "A positive shift is a higher binding energy than the reference's. The initial-state part is from the level's depth in the ground state, and the screening part is positive where the hole is screened less well than in the reference. Satellites, vibrations and surfaces are left out.", "The level's depth is from the crystal's own cell, and the screening part from two runs of the supercell with the same settings, with the hole and without. There the hole's atom is a species of its own, and the others may have softer PAW files.", "The reference was calculated at its measured structure.", "The remaining notes are on the crystal's structure and ground state.", "r²SCAN puts Cu's and Ag's filled d levels too high, so such a compound's gap is typically 0.6 to 1.1 eV too narrow, and can close."], "values": {"binding_energy_from_the_valence_band_top_eV": 101.28, "binding_energy_shift_eV": 2.49, "initial_state_part_eV": 2.3, "screening_part_eV": 0.19, "counted_from": "the valence band's top", "reference_counted_from": "the valence band's top"}, "structure": {"cell": {"a": 6.308, "b": 11.102, "c": 6.288, "beta": 108.31}, "sites": [["Cu", "4a", 0, 0.0875, 0], ["Cu", "4a", 0.0003, 0.2551, 0.4978], ["Si", "4a", 0.0216, 0.4152, 0.0203], ["S", "4a", 0.3716, 0.4158, 0.117], ["S", "4a", 0.3824, 0.2387, 0.6178], ["S", "4a", 0.3868, 0.0757, 0.1448]], "relaxed_in": "r²SCAN", "starting_structure": "a calculated one from the Materials Project"}, "ground_state": {"method": "r²SCAN", "program": "our DFT code", "energy_above_hull_meV_per_atom": 6, "magnetic_order": "none"}, "run_times": {"this_property": ["Our DFT code, r²SCAN DFPT permittivity and Born charges with their ground state (12 atoms, 96 k-points, 384-point k-mesh for the field's response in a reduced basis): 6.8 min on 16 vCPUs (Intel Xeon).", "Our DFT code, r²SCAN DFPT permittivity and Born charges with their ground state (2 atoms, 9×9×9 k-mesh, 10×10×10 k-mesh for the field's response in a reduced basis): 9 s on 4 vCPUs (Intel Xeon).", "pydefect, image-charge correction, 2 runs: 2 s each on 4 vCPUs.", "Its runs, timed or not, include those on its reference."]}}